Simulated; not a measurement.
{"formula": "MgCr3(SO4)3(SeO4)3", "space_group": "P1", "property": "magnetic ground state among collinear orders", "method": {"name": "r²SCAN+U (U = 1 eV on Cr)", "program": "dft", "known_error": "On oxides and halides with a U in our tests, it told rightly whether a magnet has a net moment or is an antiferromagnet in 158 of 184, missed measured ordered moments by 0.3 μB on average, and gave an order to 10 of 11 that really have none. Its competing phases and elements may have used any of our builds. Put on one zero, their energies agreed within 0.13 meV per atom in nine of ten, but about one magnetic run in fifty ended in another state."}, "notes": ["The moments are spins alone, and a site's is that within a sphere whose radius is about 0.4 of its atom's shortest bond.", "A label such as Cr1 counts that element's sites, in the structure's order.", "In our tests on oxides, the gap in r²SCAN with a U missed measured ones by 0.5 eV on average, and was about as often too wide as too narrow."], "caution": "Some of these results are doubtful; see the notes after them.", "values": {"magnetic_order": "ferromagnetic", "kind_of_order_is_decided_in_this_method": true, "net_moment_μB_per_formula_unit": 8.0, "magnetisation_T": 0.21, "site_moments_μB": {"Cr1": 2.42, "Cr2": 1.93, "Cr3": 2.36, "O13": -0.03}, "list_of_orders": [{"order": "parallel spins", "energy_meV_per_magnetic_atom": 0}, {"order": "spins opposed in none of the Cr2–Cr3 pairs at 4.61 Å, none of the Cr1–Cr3 pairs at 4.84 Å, none at 4.89 Å, all at 5.03 Å and none of the Cr2–Cr3 pairs at 5.47 Å", "energy_meV_per_magnetic_atom": 4.1}, {"order": "spins opposed in none of the Cr2–Cr3 pairs at 4.61 Å, half of the Cr1–Cr3 pairs at 4.84 Å, half at 4.89 Å, none at 5.03 Å and none of the Cr2–Cr3 pairs at 5.47 Å", "energy_meV_per_magnetic_atom": 4.3}, {"order": "spins opposed in all of the Cr2–Cr3 pairs at 4.61 Å, none of the Cr1–Cr3 pairs at 4.84 Å, all at 4.89 Å, all at 5.03 Å and none of the Cr2–Cr3 pairs at 5.47 Å", "energy_meV_per_magnetic_atom": 13.9}]}, "structure": {"cell": {"a": 8.305, "b": 8.326, "c": 8.826, "alpha": 90.43, "beta": 117.39, "gamma": 119.89}, "sites": [["Mg", "1a", -0.0032, 0.0017, 0.002], ["Cr", "1a", 0.5822, 0.7794, 0.3637], ["Cr", "1a", 0.5949, 0.2803, 0.8879], ["Cr", "1a", 0.9932, 0.481, 0.5064], ["Se", "1a", 0.0792, 0.6675, 0.1873], ["Se", "1a", 0.0795, 0.8808, 0.692], ["Se", "1a", 0.4979, 0.5927, 0.6883], ["S", "1a", 0.5172, 0.3979, 0.186], ["S", "1a", 0.7745, 0.095, 0.182], ["S", "1a", 0.7845, 0.1688, 0.6871], ["O", "1a", 0.0099, 0.8427, 0.8381], ["O", "1a", 0.1241, 0.6341, 0.3821], ["O", "1a", 0.1581, 0.7385, 0.6772], ["O", "1a", 0.2493, 0.4699, 0.6538], ["O", "1a", 0.2811, 0.1117, 0.7463], ["O", "1a", 0.3099, 0.7593, 0.1955], ["O", "1a", 0.3361, 0.1996, 0.1379], ["O", "1a", 0.4552, 0.5348, 0.1904], ["O", "1a", 0.4852, 0.604, 0.4971], ["O", "1a", 0.5824, 0.4245, 0.0496], ["O", "1a", 0.5934, 0.4534, 0.7478], ["O", "1a", 0.5995, 0.1081, 0.0321], ["O", "1a", 0.6227, 0.1424, 0.7352], ["O", "1a", 0.6523, 0.8011, 0.8392], ["O", "1a", 0.6543, 0.009, 0.5208], ["O", "1a", 0.6629, 0.8973, 0.1939], ["O", "1a", 0.7126, 0.456, 0.3622], ["O", "1a", 0.8849, 0.8485, 0.4939], ["O", "1a", 0.8741, 0.3585, 0.6537], ["O", "1a", 0.865, 0.2321, 0.3497], ["O", "1a", 0.9085, 0.4498, 0.0314], ["O", "1a", 0.9451, 0.1353, 0.15], ["O", "1a", 0.9604, 0.1639, 0.8312], ["O", "1a", 0.9984, 0.8114, 0.1497]], "relaxed_in": "r²SCAN+U (U = 1 eV on Cr)", "starting_structure": "a calculated one from the Materials Project"}, "ground_state": {"method": "r²SCAN+U", "program": "dft", "energy_above_hull_meV_per_atom": 10}, "notes_on_the_results": {"notes": ["By their coarse meshes of k-points, the list's energies can be several meV off.", "This is the lowest state found from 39 collinear starts. The list's distances and energies, per Cr, are from rougher runs with fewer k-points, on the structure relaxed from parallel spins. The list leaves out further states, from +5.0 up.", "The electrons with a U may settle in several states, and this is the lowest that a search found in this cell."]}}